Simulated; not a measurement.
{"formula": "RbCeNiF6", "space_group": "P-31c", "property": "refractive index and optical absorption", "method": {"name": "r²SCAN+U by independent particles, moved to HSE06's gap, without excitons, local fields, phonons or spin–orbit coupling", "program": "dft", "known_error": "We have no test on magnets, and in our tests on 54 other crystals with direct gaps over 1.2 eV, it missed the refractive index measured below the gap by 3% on average."}, "notes": ["In a magnet one shift for all transitions is crude, and those within an ion's own shell, which colour many such crystals, are missing. r²SCAN+U misplaces the f levels of Ce, so the transitions from or to them are unreliable.", "Spin–orbit coupling, which is left out, splits a partly filled f shell, and may change the gap and this spectrum markedly.", "The onsets share the error of HSE06's gap. In our tests on 44 magnetic insulators of 3d metals, HSE06 missed the measured gap, mostly an edge of absorption, by 0.7 eV on average, and was usually too wide.", "Coordinates of k are in the reciprocal axes of the conventional cell.", "The remaining notes are on the crystal's structure and ground state.", "In our tests on five chlorides and bromides, the gap in r²SCAN with a U was up to 1.5 eV too narrow. We have tested no fluoride, whose gap may be several eV too narrow.", "r²SCAN+U can choose the wrong magnetic order, or give one to a crystal that really has none."], "caution": "Some of these results are doubtful; see the notes after them.", "values": {"refractive_index_at_long_wavelengths": 1.42, "electronic_permittivity": 2.02, "refractive_index_at_589_nm": 1.43, "refractive_index_at_589_nm_by_polarisation": {"across c": 1.44, "along c": 1.41}, "birefringence_at_long_wavelengths": 0.028, "birefringence_at_589_nm": 0.029, "abbe_number": 84, "onset_of_direct_absorption_at_1_per_μm_eV": 5.82, "onset_above_band_gap_eV": 1.53, "onset_of_direct_absorption_at_10_per_μm_eV": 6.57, "direct_absorption_at_589_nm_per_μm": 0, "efficiency_of_an_ideal_solar_cell_0.5_μm_thick_by_direct_absorption_percent": 0.0}, "structure": {"cell": {"a": 5.839, "c": 11.675}, "sites": [["Rb", "2b", 0, 0, 0], ["Ce", "2c", "1/3", "2/3", 0.25], ["Ni", "2d", "2/3", "1/3", 0.25], ["F", "12i", 0.0369, 0.3912, 0.6527]], "relaxed_in": "r²SCAN+U (U = 1 eV on Ce and 2.4 eV on Ni)", "starting_structure": "a calculated one from the Alexandria database"}, "ground_state": {"method": "r²SCAN+U", "program": "dft", "energy_above_hull_meV_per_atom": 132, "magnetic_order": "ferromagnetic", "kind_of_order_is_decided_in_this_method": false}, "notes_on_the_results": {"notes": ["Every transition is moved up by 2.01 eV, which makes the least direct gap 4.30 eV, as in HSE06. That is also its band gap, to within 0.02 eV.", "The transition across r²SCAN+U's least direct gap, at a point near k = (0.29, −0.14, 0.08), is forbidden or nearly so: its Kane energy 2|p|²/m is under 0.01 eV. No transition at that point up to 3.0 eV higher has a mean Kane energy of 1 eV.", "Direct absorption that is under 1 per μm, but can still matter in a thick piece, begins at the least direct gap of 4.30 eV.", "Some polarisation reaches 1 per μm at 5.65 eV, but from 6.03 to 6.28 eV none does, and only at 6.37 eV do they all. By axis, it is first reached at 6.28 eV across c and 5.65 eV along c. In between, the strongest absorption falls back to 0.00 per μm, at 6.15 eV.", "Up to 11 eV, the mean ε₂, smoothed by 0.1 eV, has peaks of 0.25 at 6.5 eV, 0.18 at 8.3 eV, 1.1 at 9.6 eV and 1.2 at 10.4 eV.", "A weaker band lies below the main absorption, and the onset at 1 per μm may be either's.", "The remaining notes are on the crystal's structure and ground state.", "The magnetic order is undecided, since the lowest states are too close to rank with confidence."]}, "run_times": {"this_property": ["HSE06 single point with band energies (18 atoms, 32 k-points, bands at 3 k-points, spin-polarised): 4.1 min on 16 vCPUs (Intel Xeon).", "r²SCAN+U single point with independent-particle optics, 2 runs (18 atoms, 150 k-points, spin-polarised): 68 s (1 k-point for the optics, 63 empty bands) and 11 min (102 empty bands, k·p interpolation between the k-points) on 16 vCPUs (Intel Xeon).", "Together these used 4.4 vCPU-hours."]}}